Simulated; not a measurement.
{"formula": "NiP2", "space_group": "C2/c", "property": "refractive index and optical absorption", "method": {"name": "r²SCAN by independent particles, moved to HSE06's gap, without excitons, local fields, phonons or spin–orbit coupling", "program": "dft"}, "notes": ["The onsets share the error of HSE06's gap. In our tests on eight compounds of Cr, Fe, Co or Ni without moments, HSE06's gap was always wider than the measured one, by 0.5 to 2.3 eV, about as much as it lay above plain r²SCAN's.", "Coordinates of k are in the reciprocal axes of the conventional cell.", "The remaining notes are on the crystal's structure and ground state.", "A real form can lie above another if it is made at high pressure or temperature. DFT can also misrank two forms, as r²SCAN puts rutile above anatase, and hcp Co above bcc."], "caution": "Some of these results are doubtful; see the notes after them.", "values": {"refractive_index_at_long_wavelengths": 3.98, "electronic_permittivity": 15.8, "refractive_index_at_589_nm": 4.3, "refractive_index_at_589_nm_by_polarisation": {"nearly perpendicular to the bc plane": 4.02, "at 9° from c": 4.55, "along b": 4.74}, "birefringence_at_long_wavelengths": 0.481, "birefringence_at_589_nm": 0.717, "abbe_number": null, "onset_of_direct_absorption_at_1_per_μm_eV": 1.5, "onset_above_band_gap_eV": 0.29, "onset_of_direct_absorption_at_10_per_μm_eV": 1.56, "direct_absorption_at_589_nm_per_μm": 22, "efficiency_of_an_ideal_solar_cell_0.5_μm_thick_by_direct_absorption_percent": 24.2}, "structure": {"cell": {"a": 6.472, "b": 5.574, "c": 5.596, "beta": 119.16}, "sites": [["Ni", "4c", 0.25, 0.25, 0], ["P", "8f", 0.1953, 0.115, 0.3332]], "relaxed_in": "r²SCAN", "starting_structure": "a measured one from the Crystallography Open Database"}, "ground_state": {"method": "r²SCAN", "program": "dft", "energy_above_hull_meV_per_atom": 20, "magnetic_order": "none"}, "notes_on_the_results": {"notes": ["The shift to HSE06's gap, of 0.96 eV, is probably set by d or f levels. It would then be false for the other transitions, and this spectrum far from the real one.", "Every transition is moved up by 0.96 eV, which makes the least direct gap 1.50 eV, as in HSE06. The band gap in HSE06 is 1.21 eV, and without phonons nothing is absorbed between the two.", "The transition across r²SCAN's least direct gap, at a point near k = (0.51, 0, −0.6), is allowed: its Kane energy 2|p|²/m is 2.13 eV, as a mean over polarisations.", "Some polarisation reaches 1 per μm at 1.50 eV, and at 1.94 eV all of them do, a spread of 0.44 eV. The first polarisation lies at 17° from a and the last along b, 90° apart.", "Up to 8 eV, the mean ε₂, smoothed, has a peak of 20 at 4.5 eV.", "Light of 589 nm lies above the direct gap, so the index there is the real part of a complex one, which we haven't tested and which can change fast with the wavelength. The mean index doesn't rise from 656 nm to 486, where it is 4.49 and 4.40, so it has no Abbe number.", "Sunlight (AM1.5G) offers 39.6 mA/cm² above the band gap of 1.21 eV, of which a film 500 nm thick on a mirror, with no reflection at its front, absorbs 29.0 by direct transitions. With only the radiative loss of a perfect absorber with that gap, a film's efficiency would be 24.2%. That is as uncertain as the absorption near the edge.", "The shift exceeds the gap that it corrects, so the strength of the absorption near the edge is uncertain.", "The remaining notes are on the crystal's structure and ground state.", "The crystal lies 20 meV per atom above another structure of this formula, one built by analogy with a form of CoP₂, in space group Pnnm.", "In r²SCAN, a gap as narrow as this crystal's is often half the real one, or less."], "on_the_method": {"known_error": "In our test on pyrite, in which so large a shift was set by d levels, this method put the edge of absorption over 1 eV too high."}}, "run_times": {"this_property": ["HSE06 single point with band energies, 2 runs (6 atoms, 175 k-points): 13 s (bands at 8 k-points) and 20 s (bands at 1 k-point) on 16 vCPUs.", "r²SCAN single point with independent-particle optics, 2 runs (6 atoms, 384 k-points): 14 s (1 k-point for the optics, 19 empty bands) and 6.5 min (30 empty bands) on 4 vCPUs (Intel Xeon).", "Together these used 36 vCPU-minutes."]}}